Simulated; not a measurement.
{"formula": "CaSn5", "space_group": "Immm", "property": "plasma frequency and Fermi velocity", "method": {"name": "r²SCAN", "program": "The DFT code and BoltzTraP2 26.3.1", "known_error": "In our tests on 28 metals, its plasma frequencies missed the measured ones by 13% in the median and were mostly too high, most of all in the magnets Fe and FeSn, at 1.7 and 2.6 times the measured."}, "notes": ["BoltzTraP2 interpolated the bands from 484 irreducible k-points. The sums over the Fermi surface are at 300 K, without spin–orbit coupling. The plasma frequency is Drude's, unscreened. All electrons are taken to have one mean free path λ, which isn't calculated. Correlations that make electrons heavier are left out.", "The remaining notes are on the crystal's structure and ground state.", "r²SCAN puts grey tin, the reference for Sn, about 0.1 eV per atom too far below white tin, the metal (against the real difference in Mehl et al., arXiv:2010.07168). So a metal's formation energy can be about 0.1 eV too high for each Sn atom, as our fit to measured intermetallics also finds, with a wide scatter. That changes its energy above the hull only where elemental Sn is a competing phase."], "structure": {"cell": {"a": 4.472, "b": 6.825, "c": 11.052}, "sites": [["Ca", "2a", 0, 0, 0], ["Sn", "2d", 0.5, 0, 0.5], ["Sn", "8l", 0, 0.219, 0.3387]], "relaxed_in": "r²SCAN", "starting_structure": "a calculated one from the Alexandria database"}, "values": {"plasma_frequency_eV": 6.09, "rms_fermi_velocity_1e5_m_per_s": 9.91, "resistivity_times_mean_free_path_1e-16_ohm_m2": 14.4, "lowest_plasma_frequency_eV": 4.4, "highest_plasma_frequency_eV": 7.0, "resistivity_times_mean_free_path_along_best_axis_1e-16_ohm_m2": 11.3, "resistivity_times_mean_free_path_along_worst_axis_1e-16_ohm_m2": 22.9}, "ground_state": {"method": "r²SCAN", "program": "dft", "energy_above_hull_meV_per_atom": 98, "magnetic_order": "none"}, "notes_on_the_results": {"notes": ["The plasma frequency is 7.00 eV along c, 6.56 along a and 4.40 along b, with a root mean square of 6.09. On their own k-mesh, these sums have 0.41 states per eV and atom at the Fermi level.", "The resistivity times λ is 11.3 × 10⁻¹⁶ Ω m² along c, 13.0 along a and 22.9 along b, with a harmonic mean of 14.4."]}, "run_times": {"this_property": ["r²SCAN single point with band energies (6 atoms, 300 k-points, bands at 98 k-points): 31 s on 4 vCPUs (Intel Xeon).", "r²SCAN single point with band energies, 4 runs (6 atoms, 300 k-points): from 5 s (bands at 221 k-points) to 18 s (bands at 320 k-points) on 16 vCPUs, summing to 47 s.", "BoltzTraP2, band interpolation and Boltzmann transport, 3 runs (6 atoms, 5 bands): from 11 s (221 irreducible k-points) to 18 s (98 irreducible k-points) on 4 vCPUs (Intel Xeon), summing to 42 s.", "Together these used 17 vCPU-minutes."]}}